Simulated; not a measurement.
{"formula": "SiC", "space_group": "F-43m", "property": "point defect", "of": {"defect": "La on Si's site"}, "method": {"name": "HSE06 supercell at one k-point, with the atoms relaxed from where r²SCAN left them after a search in PBEsol, and corrected for its size, with r²SCAN's changes of energy in a larger supercell of 144 atoms", "program": "VASP 6.6.1, with our DFT code for the band gap and the permittivities, and pydefect 0.10.1 for the correction", "known_error": "This sort of defect wasn't checked systematically, but donors' levels deeper than 0.1 eV were 0.3 eV from measured ones on average, and anion vacancies' 0.5 eV; those tests had no larger supercell and no relaxation in the hybrid. This method failed a later check on impurities of many sorts, though it would have passed without the cases in Ge. It missed 11 of 52 measured levels, and we allowed at most a fifth. With each missed one put at a band edge, it was off by 17% of the gap on average, and a guess of mid-gap by 24%. That leaves out 54 more, which it hadn't settled or hadn't been run for. Of the 33 in hosts other than Ge it missed 2, and was off by 9%, against that guess's 24%."}, "notes": ["Where La has a partly filled d or f shell, its levels are less sure, since its starting structures and spins come from semilocal functionals, and a hybrid too can misplace such a shell.", "Only the nearest neighbours are listed, so longer bonds may be left out.", "The remaining notes are on the crystal's structure and ground state.", "The gap in r²SCAN is typically 20 to 30% too narrow, by our tests."], "caution": "Some of these results are doubtful; see the notes after them.", "structure": {"cell": {"a": 4.356}, "sites": [["Si", "4a", 0, 0, 0], ["C", "4c", 0.25, 0.25, 0.25]], "relaxed_in": "r²SCAN", "starting_structure": "a measured one from the Crystallography Open Database"}, "values": {"host_band_gap_eV": 2.23, "stable_charges": null, "transition_levels": [{"charges": "+2/0", "above_valence_band_eV": null, "below_conduction_band_eV": null}, {"charges": "0/-1", "above_valence_band_eV": 1.35, "below_conduction_band_eV": 0.88}], "capture_of_a_carrier": {"charge_before": -1, "captures": "hole", "zero_phonon_line_eV": 1.35, "relaxation_energy_eV": 0.49, "mean_phonon_energy_meV": 58, "huang_rhys_factor": 8.5, "classical_barrier_to_nonradiative_capture_eV": 0.38, "emission_peak_if_radiative_eV": 0.86, "emission_width_at_300_K_eV": 0.44}}, "ground_state": {"method": "r²SCAN", "program": "our DFT code", "energy_above_hull_meV_per_atom": 0, "magnetic_order": "none"}, "notes_on_the_results": {"notes": ["Charges from +3 to −1 were calculated, in a supercell of 72 atoms whose images lie 9.7 Å apart. There, at one mean-value k-point, away from Γ, VASP relaxed 18 defect structures with PBEsol, and then, with r²SCAN, the best at each charge that the defect held. A relaxation stops, often at its first step in the second functional, once it is predicted to gain under 4 meV more in the first or 8 meV in the second, and that gain is counted. One that runs out of steps may have up to 50 meV left. The size correction (after Kumagai and Oba) uses a static permittivity of 9.8.", "VASP then relaxed the perfect cell and six of the defect's structures in HSE06, on the same lattice. The perfect cell's atoms hardly moved. The valence-band top is the perfect cell's highest level, moved by r²SCAN's step from its k-point to the true top, and the gap of 2.2 eV is HSE06's by our DFT code.", "At a charge of +1 it was run only without spin, between two states that have spin. So a lower state there may have been missed, and the level that skips it isn't settled.", "With r²SCAN, VASP also relaxed the states that are stable or nearly so in a larger supercell, of 144 atoms whose images lie 12.7 Å apart, and corrected them likewise. That changed their energies by −0.04 eV at +2, +0.13 eV at +1, +0.06 eV at 0 and +0.01 eV at −1. HSE06 wasn't run in that cell, and its energies at those charges are given the same changes. A still larger cell might move a level by up to as much again, either way.", "As the Fermi level rises through the gap, the defect's charge seems to go from +2 to 0, then −1. (+2/0) isn't settled, and came out 0.54 eV above the valence-band top and 1.69 eV below the conduction-band bottom. It takes more than one electron at once (negative U), and there the charge +1 lies 0.10 eV higher. (0/−1) lies 1.35 eV above the valence-band top and 0.88 eV below the conduction-band bottom.", "Counting from the valence-band top, the study from r²SCAN's energies, in the same gap, has (+2/+1) at 0.65 eV; (+1/0) at 0.76 eV; (0/−1) at 1.53 eV.", "At a charge of −1, it has 4 C at 2.29 Å, where Si had 4 C at 1.89 Å. At a charge of 0, with one unpaired electron and 73% of the atoms' spin on one C and one La, it has 4 C at 2.29 Å, where Si had 4 C at 1.89 Å. At a charge of +2, with one unpaired electron and 65% of the atoms' spin on three C, it has 4 C at 2.30 to 2.34 Å, where Si had 4 C at 1.89 Å.", "The defect's own relaxation in HSE06 gained 0.20 eV at +3, 0.07 eV at +2, 0.01 eV at +1, 0.01 eV at 0 and 0.00 eV at −1.", "At a charge of −1 the defect can capture a hole from the valence-band top, which frees 1.35 eV. The atoms then move, by 2.4 amu^½ Å in mass-weighted distance, and give 0.49 eV to phonons, so the emission peaks at 0.86 eV. Of that relaxation, 0.11 eV is the correction for the cell's size, mostly for the ions' polarisation beyond it. The motion and its forces are only those within the cell. By the forces that set off that motion, the phonons' mean energy is 58 meV, and so the Huang–Rhys factor is 8.5. That makes the band 0.40 eV wide at half its height in the cold, and 0.44 eV at 300 K. The two states' parabolas cross 0.38 eV up, which is the classical barrier to capture without light. Any error in HSE06's gap passes into these energies. Stiff modes rule the phonons' mean energy, so the Huang–Rhys factor is a lower bound. In our one test, HSE06 put the emission of C in GaN 0.6 eV too low.", "This defect has no settled list of stable charges in HSE06 or DD-RSH-CAM, so the functionals aren't compared on those, or on whether it has donor or acceptor levels. The one level that can be compared is (0/−1): r²SCAN, HSE06 and DD-RSH-CAM put it 69%, 61% and 63% of the way up their gaps, and differ by 8% of the gap. Levels that aren't settled in HSE06 or DD-RSH-CAM are left out of this comparison, and the functionals may differ more on those. These results aren't independent: each hybrid starts from r²SCAN's structures and spins and tries no other charge, and r²SCAN takes HSE06's band edges.", "Across a series of dopants on Si's site in this crystal, r²SCAN, HSE06 and DD-RSH-CAM mostly agree on the trend of the levels that all three give as values. Among 16 dopants, 63 pairs of those levels have the same charges and lie at least 5% of the gap apart in some functional, and all three put 58 of these pairs in the same order. That leaves out any level that one of them doesn't settle, on which they may agree less. On whether a dopant can turn positive, negative, both or neither anywhere in the gap, they agree for 14 of the 20 whose stable charges all three give."]}, "run_times": {"this_property": ["Our DFT code, r²SCAN single point (2 atoms, 432 k-points): 3 s on 4 vCPUs (AMD EPYC).", "Our DFT code, HSE06 single point with band energies (2 atoms, 432 k-points, bands at 1 k-point): 4 s on 16 vCPUs (AMD EPYC).", "Our DFT code, r²SCAN single point with band energies (2 atoms, 10×10×10 k-mesh, bands at 4 k-points): 3 s on 4 vCPUs (AMD EPYC).", "Our DFT code, r²SCAN DFPT Γ-point phonons, permittivity and Born charges with their ground state (2 atoms, 432 k-points, further k-points of its own for the field's response): 5 s on 4 vCPUs (AMD EPYC).", "pydefect, finite-size charge corrections, 36 runs: 2 to 3 s each on 4 vCPUs, summing to 73 s.", "Its runs, timed or not, include those on the perfect crystal, and the semilocal search for the defect's structures."]}}